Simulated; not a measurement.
{"series": "The residual resistivity of amorphous Ti–Si–C with Ti:Si about 4:1", "what_changes": "the share of C", "about": "These values are gathered from the members' own records, and the series may have further members that aren't given here. A pair of members is compared in the methods that have both. The methods disagree on it if two put it in opposite orders, each by more than any stated margin, and it's otherwise too close to tell if one is within that margin. Signs are counted likewise. A percentage is null where the mean size is within the margin. Agreement between methods doesn't show that they're right.", "quantities": [{"quantity": "the residual resistivity, in µΩ·cm", "methods_and_checks": ["The Kubo–Greenwood formula on plane-wave DFT in VASP, with our own extrapolation from an added scattering rate η to none, in three glasses of about 140 atoms that a learned potential quenched, with their atoms at rest after relaxations by a learned potential and then PBEsol. The cells' scatter leaves a value unsure by several per cent or more, in all the methods alike, so close members' order is unsure. We haven't tested the size of the glass's cell, or the speed of its quench. This method missed its lab check on glasses. r²SCAN (or PBEsol, for one with moments) was off by a factor of 1.5 on average, where our limit for passing is 1.35, against the measured resistivities of 14 amorphous alloys of transition metals with Si, Al or N. It was too low for 12 of them, and sevenfold too low for the richest in Si. It also put two of Ti with Si in the wrong order, among three pairs that differ only in composition. All were of two elements, only one had N, and none had Cu, Ru, Rh, Ir, B, C, O or two transition metals."], "members": [{"member": "10.0 at.% C", "r²SCAN": 204.0, "PBEsol": 187.0, "LDA": 183.0}, {"member": "25.0 at.% C", "note": "Up to 2 of a cell's light atoms ended within 1.6 Å of another, and so are bonded to each other.", "r²SCAN": 223.0, "PBEsol": 213.0, "LDA": 211.0}, {"member": "40.0 at.% C", "note": "Up to 36 of a cell's light atoms ended within 1.6 Å of another, and so are bonded to each other.", "r²SCAN": 235.0, "PBEsol": 224.0, "LDA": 223.0}], "agreement": {"margin": 10.0, "all methods": {"on_each_member's_sign": {"agree": 3, "disagree": 0}, "on_each_pair's_order": {"agree": 3, "disagree": 0}}, "PBEsol against r²SCAN": {"on_each_member's_sign": {"agree": 3, "disagree": 0}, "on_each_pair's_order": {"agree": 3, "disagree": 0}, "mean_difference": -12.7, "mean_absolute_difference_as_percent_of_the_mean_size": 5.7, "mean_absolute_difference_in_changes_between_members_as_percent_of_their_mean_size": 22.6}, "LDA against r²SCAN": {"on_each_member's_sign": {"agree": 3, "disagree": 0}, "on_each_pair's_order": {"agree": 3, "disagree": 0}, "mean_difference": -15.0, "mean_absolute_difference_as_percent_of_the_mean_size": 6.8, "mean_absolute_difference_in_changes_between_members_as_percent_of_their_mean_size": 29.0}}}]}